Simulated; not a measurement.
{"formula": "La2Co3Si", "space_group": "R-3m", "property": "orbital make-up of the electronic states", "method": {"name": "r²SCAN, with Löwdin's projections of the states", "program": "our DFT code", "known_error": "In our tests on 61 crystals, our DFT code and VASP agreed within 0.05 eV on a centre and 1 point on a share nine times in ten, but another choice of orbitals often changes a share by 10 to 60% of itself, and typically moves a centre by 0.1 eV, or by 0.3 for an early metal's d and 0.7 for a metal's p."}, "notes": ["Our DFT code projects the states on free atoms' orbitals, made orthogonal by Löwdin's method, and our own script averages over energy, so counts and shares are approximate.", "A shell's centre is the mean energy of the middle 80% of its filled states, over all its element's atoms, and its marks are the means around their 10% and 90% points. Its count includes its share of the bonds, so a formally empty shell has one too.", "Energies are from the Fermi level, and states are counted down to −12 eV, or −17 for La 5d and Si 3p. A shell may have gaps between its marks, so its centre is a mean and needn't be a level. Weight in a distant band can pull a mark far out, and the centre too.", "Densities of states are of both spins, and are converged to about 5%, except beside narrow peaks and in dips. Those at the Fermi level are averaged over about 0.1 eV, so beside a steep edge they take in its tail.", "The rest of the states lies in shells that aren't named, such as most elements' outer s, or in no orbital, as between the atoms. Most metals' empty p shells aren't projected on, so their neighbours' counts and shares take in part of that weight.", "The d shell of La is wide enough to take in part of the neighbours' states, so its weight in the filled states and at the Fermi level can be too high.", "The f shell of La is empty in the free atom, so its count is mixed in from other states, and its weight in the filled states and at the Fermi level depends much on the projection.", "The remaining notes are on the crystal's structure and ground state.", "r²SCAN puts the magnetic metals Cr, Fe and Co too low in energy beside many of their compounds, so one that has been made can seem unstable, most of all where that element is among its competing phases."], "caution": "The crystal's structure or ground state is in some doubt; see the notes after the results.", "values": {"filled_shells": {"La 5d": {"electrons_per_atom": 2.5, "centre_eV": -2.66, "lower_mark_eV": -6.3, "upper_mark_eV": -0.8}, "La 4f": {"electrons_per_atom": 0.3, "centre_eV": -1.6, "lower_mark_eV": -3.4, "upper_mark_eV": -0.4}, "Co 3d": {"electrons_per_atom": 7.9, "centre_eV": -1.66, "lower_mark_eV": -3.0, "upper_mark_eV": -0.7}, "Si 3p": {"electrons_per_atom": 2.9, "centre_eV": -3.54, "lower_mark_eV": -5.2, "upper_mark_eV": -1.4}}, "states_at_the_fermi_level_per_eV_per_atom": 0.56, "mean_states_per_eV_per_atom_in_ranges_from_the_fermi_level": {"−1.5 to 0 eV": 1.53, "−0.3 to 0 eV": 0.54, "0 to 0.3 eV": 0.7, "0 to 1.5 eV": 0.72}, "shares_at_the_fermi_level_percent": {"Co 3d": 50, "La 5d": 23, "Si 3p": 6, "La 4f": 5, "the rest": 16}, "states_at_the_fermi_level_per_eV_per_atom_of_its_element": {"La 5d": 0.38, "La 4f": 0.081, "Co 3d": 0.56, "Si 3p": 0.2}}, "structure": {"cell": {"a": 5.521, "c": 11.305}, "sites": [["La", "6c", 0, 0, 0.3629], ["Co", "9d", 0.5, 0, 0.5], ["Si", "3a", 0, 0, 0]], "relaxed_in": "r²SCAN", "starting_structure": "a guess, made by putting other elements into a known structure and scaling its cell"}, "ground_state": {"method": "r²SCAN", "program": "our DFT code", "energy_above_hull_meV_per_atom": 223, "magnetic_order": "ferrimagnetic", "kind_of_order_is_decided_in_this_method": false}, "notes_on_the_results": {"notes": ["Within 1.5 eV of the Fermi level the density of states, per eV and atom and averaged over about 0.1 eV, is highest (2.70) at −1.10 eV. It stays above half of that from −2.63 to −0.73 eV, which reaches beyond those 1.5 eV. Within 1.5 eV of the Fermi level it is lowest (0.45) at the upper end of that range.", "The remaining notes are on the crystal's structure and ground state.", "DFT often gives a metal weak moments that the real one lacks, so this one's may not be real.", "In its magnetic order, a distortion strains the crystal by up to 1.0%, which is averaged out in the structure that is given."]}, "run_times": {"this_property": ["Our DFT code, r²SCAN single point with density of states (6 atoms, 8×8×8 k-mesh, 15×15×15 k-mesh for the density of states, spin-polarised): 88 s on 16 vCPUs (AMD EPYC)."]}}